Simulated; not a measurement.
{"formula": "Ni2AuSn4", "space_group": "R-3m", "property": "plasma frequency and Fermi velocity", "method": {"name": "r²SCAN", "program": "The DFT code and BoltzTraP2 26.3.1", "known_error": "In our tests on 28 metals, its plasma frequencies missed the measured ones by 13% in the median and were mostly too high, most of all in the magnets Fe and FeSn, at 1.7 and 2.6 times the measured."}, "notes": ["BoltzTraP2 interpolated the bands from 169 irreducible k-points. The sums over the Fermi surface are at 300 K, without spin–orbit coupling. The plasma frequency is Drude's, unscreened. All electrons are taken to have one mean free path λ, which isn't calculated. Correlations that make electrons heavier are left out."], "values": {"plasma_frequency_eV": 5.75, "rms_fermi_velocity_1e5_m_per_s": 8.28, "resistivity_times_mean_free_path_1e-16_ohm_m2": 13.1, "lowest_plasma_frequency_eV": 4.18, "highest_plasma_frequency_eV": 6.39, "resistivity_times_mean_free_path_along_best_axis_1e-16_ohm_m2": 10.6, "resistivity_times_mean_free_path_along_worst_axis_1e-16_ohm_m2": 24.5}, "structure": {"cell": {"a": 4.236, "c": 26.614}, "sites": [["Ni", "6c", 0, 0, 0.0996], ["Au", "3a", 0, 0, 0], ["Sn", "6c", 0, 0, 0.2004], ["Sn", "6c", 0, 0, 0.3894]], "relaxed_in": "r²SCAN", "starting_structure": "a calculated one from the Materials Project"}, "ground_state": {"method": "r²SCAN", "program": "dft", "energy_above_hull_meV_per_atom": 0, "magnetic_order": "none"}, "notes_on_the_results": {"notes": ["The plasma frequency is 6.39 eV in the ab plane and 4.18 along c, with a root mean square of 5.75.", "The resistivity times λ is 10.6 × 10⁻¹⁶ Ω m² in the ab plane and 24.5 along c, with a harmonic mean of 13.1."]}, "run_times": {"this_property": ["r²SCAN single point with band energies, 2 runs (7 atoms, 392 k-points): 8 s (bands at 66 k-points) and 12 s (bands at 169 k-points) on 4 vCPUs (AMD EPYC).", "r²SCAN single point with band energies (7 atoms, 392 k-points, bands at 320 k-points): 13 s on 16 vCPUs (Intel Xeon).", "BoltzTraP2, band interpolation and Boltzmann transport, 2 runs (7 atoms): 10 s (7 bands, 169 irreducible k-points) and 14 s (6 bands, 66 irreducible k-points) on 4 vCPUs (AMD EPYC).", "Together these used 6.4 vCPU-minutes."]}}